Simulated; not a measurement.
{"formula": "SrP2TeO8", "space_group": "P2_1/c", "property": "orbital make-up of the electronic states", "method": {"name": "r²SCAN, with Löwdin's projections of the states", "program": "our DFT code", "known_error": "In our tests on 61 crystals, our DFT code and VASP agreed within 0.05 eV on a centre and 1 point on a share nine times in ten, but another choice of orbitals often changes a share by 10 to 60% of itself, and typically moves a centre by 0.1 eV, or by 0.3 for an early metal's d and 0.7 for a metal's p."}, "notes": ["Our DFT code projects the states on free atoms' orbitals, made orthogonal by Löwdin's method, and our own script averages over energy, so counts and shares are approximate.", "A shell's centre is the mean energy of the middle 80% of its filled states, over all its element's atoms, and its marks are the means around their 10% and 90% points. Its count includes its share of the bonds, so a formally empty shell has one too.", "What a shell has below the lowest energy that is counted, as in the 2s bands of N, O and F, is left out, so its count can be short.", "Energies are from the valence-band top, and states are counted down to −12 eV, or −17 for Te 5s. A shell may have gaps between its marks, so its centre is a mean and needn't be a level. Weight in a distant band can pull a mark far out, and the centre too.", "The shares of the highest filled and the lowest empty state are means over any states that are degenerate with them. Those within 0.3 eV can differ, since a flatter band nearby can outweigh that state.", "The rest of the states lies in shells that aren't named, such as most elements' outer s, or in no orbital, as between the atoms. Most metals' empty p shells aren't projected on, so their neighbours' counts and shares take in part of that weight.", "The empty d shell of Sr is projected on for the shares, and not for the counts.", "The d shell of Sr is wide enough to take in part of the neighbours' states, so its weight in the filled states can be too high.", "These states are calculated without spin–orbit coupling, which would split Te 5p.", "The remaining notes are on the crystal's structure and ground state.", "The gap in r²SCAN is typically 20 to 30% too narrow, by our tests.", "With spin–orbit coupling a gap in r²SCAN is usually too narrow, so it needn't be nearer the real one than the gap without."], "caution": "The crystal's structure or ground state is in some doubt; see the notes after the results.", "values": {"filled_shells": {"P 3p": {"electrons_per_atom": 1.1, "centre_eV": -4.96, "lower_mark_eV": -7.8, "upper_mark_eV": -2.3}, "Te 5s": {"electrons_per_atom": 1.6, "centre_eV": -8.39, "lower_mark_eV": -12.0, "upper_mark_eV": -0.6}, "Te 5p": {"electrons_per_atom": 1.8, "centre_eV": -5.48, "lower_mark_eV": -8.5, "upper_mark_eV": -1.0}, "O 2p": {"electrons_per_atom": 5.0, "centre_eV": -2.78, "lower_mark_eV": -6.7, "upper_mark_eV": -0.5}}, "shares_within_0.3_eV_of_the_valence_band_top_percent": {"O 2p": 90, "Te 5s": 4, "Te 5p": 3, "Sr 4d": 1, "the rest": 2}, "shares_within_0.3_eV_of_the_conduction_band_bottom_percent": {"Te 5p": 57, "O 2p": 21, "P 3p": 2, "Te 5s": 2, "Sr 4d": 1, "the rest": 16}, "shares_of_the_highest_filled_state_percent": {"O 2p": 94, "Te 5s": 2, "Te 5p": 1, "the rest": 1}, "shares_of_the_lowest_empty_state_percent": {"Te 5p": 57, "O 2p": 20, "P 3p": 2, "Te 5s": 1, "the rest": 20}}, "structure": {"cell": {"a": 10.566, "b": 7.234, "c": 8.355, "beta": 95.41}, "sites": [["Sr", "4e", 0.0906, 0.1614, 0.3151], ["P", "4e", 0.1493, 0.6643, 0.4636], ["P", "4e", 0.3499, 0.1163, 0.5677], ["Te", "4e", 0.3752, 0.677, 0.7524], ["O", "4e", 0.0657, 0.6661, 0.9436], ["O", "4e", 0.0932, 0.5032, 0.3681], ["O", "4e", 0.182, 0.6237, 0.6471], ["O", "4e", 0.2291, 0.2118, 0.5975], ["O", "4e", 0.2906, 0.7021, 0.4175], ["O", "4e", 0.3359, 0.0557, 0.387], ["O", "4e", 0.387, 0.5489, 0.1791], ["O", "4e", 0.4691, 0.2536, 0.0898]], "relaxed_in": "r²SCAN", "starting_structure": "a calculated one from the Open Quantum Materials Database"}, "ground_state": {"method": "r²SCAN", "program": "our DFT code", "energy_above_hull_meV_per_atom": 0, "magnetic_order": "none"}, "notes_on_the_results": {"notes": ["The remaining notes are on the crystal's structure and ground state.", "The ground state's band edges weren't searched for again with spin–orbit coupling, so its gap with that may be too wide."]}, "run_times": {"this_property": ["Our DFT code, r²SCAN single point with density of states, 2 runs (48 atoms, 36 k-points, 336-point k-mesh for the density of states): 2.1 to 2.3 min each on 16 vCPUs (AMD EPYC).", "Of these, the runs added for the analysis of the shells (methods run: r²SCAN) used 34 vCPU-minutes.", "Of these, the runs added for the analysis of the band edges (methods run: r²SCAN) used 37 vCPU-minutes.", "A calculation may also rest on runs that weren't added for it."]}}